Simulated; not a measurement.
{"what": "the Hf 4f, Ga 2p and O 1s XPS lines at a defect", "defect": "a vacancy of O", "place": "2.5 Å into the amorphous HfO₂ from interface 1, the Ga face, (0001), of GaN under HfO₂", "stack": "HfO₂ on GaN(0001)", "model": "The clean cell has 263 atoms and is 11.5 × 11.5 Å in the plane. It repeats 13 Å of GaN and 10 Å of amorphous HfO₂, with no vacuum. The cell is a periodic stack of 13 Å of GaN(0001), at its own r²SCAN lattice in the plane, and 10 Å of amorphous HfO₂, of about 9.7 g/cm³. The channel's two faces have 14 Ga–O, 12 N–Hf, 3 N–H and 1 Ga–H bonds. The film has just enough oxygen to close every shell. The learned potentials NEP89 and PET-MAD melted the film and cooled it over about 110 ps, with restraints that kept the faces' chosen bonds, the layers and a small dipole, and kept it from crystallising. It was chosen from several such quenches for a clean gap and a weak field in the channel, in r²SCAN. r²SCAN made and undid 12 defects in it, to let it settle, and relaxed its atoms and its period. A real interface has many local structures, and this is only one model.", "method": "XPS binding energies by ΔSCF in VASP 6.6.1, with plane waves to 420 eV and PAW potentials, in the screened hybrid HSE06, the meta-GGA r²SCAN and the GGA PBEsol, each self-consistent. A binding energy is the total energy with one core electron taken from one atom, less the ground state's, with the atoms held. The valence electrons relax about the hole. The hole is spherical and has no spin, and the other core electrons are frozen, so there are no multiplets, spin–orbit splittings, satellites or widths. The structures were relaxed beforehand in our DFT code's HSE06. The runs have the one k-point (¼, ¼, ¼). The electron leaves the cell, and the hole's periodic images are removed by this study's own solution of Komsa and Pasquarello's model, with the layers' calculated optical permittivities. That leaves a lone hole at its nearest interface, with the thick layer on each side going on for ever, and with any layer of under 8.5 Å between them as it is. No layer has free carriers. The defect has the lowest form that a search found near its site, from starts that were built by rule or proposed by learned potentials. It's named as it was built, and its bonds show what it became. Only a few of the added and near atoms have a hole. Most near ones were picked for a bond to an added atom or for the largest change of their potential in our DFT code, so they aren't typical. Each charge has the spin that a search for lower electronic states found in our DFT code, and keeps it with the hole. Of the charges that stayed at the defect, those given are up to three that HSE06 has lowest as the Fermi level crosses the gap of GaN, with the one at its top, and the neutral one of a bare O vacancy. None under −4 was tried, and those over +4 only for some impurities and added protons. The defect's own images are removed by that model too, with static permittivities, and its cell is lined up with the clean stack at the far atoms. The PAW files are Ga_d, H, Hf_sv_GW, N and O. VASP's warning from BRMIX comes once, as a charged cell's run starts from neutral atoms' densities, and is harmless there. Where mixing didn't settle, a run went on by direct minimisation, and any error from FEXCP is that first try's.", "known_errors": "Against measurements, this study's HSE06 values (r²SCAN's at metals) were off on average by 0.32 eV (28.4%) in 55 shifts of atoms at interfaces or defects (with the right sign in 50 of the 51 of 0.3 eV or more), 0.33 eV (12.1%) in 16 shifts between layers (with the right sign in 16 of the 16 of 0.3 eV or more) and 0.42 eV (42% of a typical shift of 1 eV) in 38 lines counted from another element's or from a metal's Fermi level. Our marks are 25% with nine right signs in ten for each of the first two groups, and 0.5 eV for the third. By those, the first misses. Without GeO₂'s values, whose miss led us to change Ge's PAW file, the first group was 0.29 eV (26.6%) off, and the first misses. 49 more measured values have no calculated one. A measured peak's assignment to a bonding is itself often inferred, and some were measured on another shell, as Ga's and Ge's 3d. Of the shifts in the first two groups, Ga's 6 were 0.39 eV (55%) off, too small; O's 12 were 0.50 eV (32.1%) off. As a test of the frozen core, HSE06's shifts between gas molecules were set against all-electron ΔSCF in PySCF: Hf 4f was, on average over 3 shifts, 0.29 eV (21%) too large; Ga 2p was, on average over 2 shifts, 0.08 eV (5%) too large; O 1s was, on average over 15 shifts, 0.02 eV (1%) off. In r²SCAN, a cell of twice the area moved six shifts in three clean stacks by up to 0.04 eV (4% of a shift of 1 eV), and a 4 × 4 mesh of k-points by up to 0.01. A shift between two layers includes this model's interface dipole. Its error can only be judged from the band offsets, which have the functional's own error too. In our DFT code's HSE06 its barrier for holes from GaN into amorphous HfO₂, at its (0001) face, is 0.45 eV (75%) over the median of 5 laboratories' measurements, which span 1.1 eV. In our DFT code's HSE06 its barrier for holes from GaN into amorphous HfO₂, at its (000-1) face, is 0.71 eV (51%) under one laboratory's measurement. Over this study's defects the size checks average 0.02, 0.03 and 0.07 eV at charges 0, ±1 and ±2 (about 9, 3 and 6% of the initial-state changes), though far-reaching forms have none. At ±3 and ±4, where few have one, the correction for the defect's images averages 0.4 eV (25%). No higher charge has one, so those are the least sure. ", "notes": ["With the defect in charge 0, a neighbouring O has moved into the vacant site; O161 lies 2.0 Å from its own site in the clean stack."], "conventions": "A shift is positive where the binding energy is higher, and counts from a layer's mean line in the clean stack: Hf 4f and O 1s from that of the amorphous HfO₂ and Ga 2p from that of the GaN. A mean line is that of the layer's regular inner atoms, with their mean initial state and the mean screening of up to three of them. A shift's initial-state part is that of the core's Kohn–Sham level in the ground state, and its final-state part is the rest, which comes from how the hole is screened. Each binding energy is calculated as a difference from the same line in a gas, and put on an absolute scale by the measured O 1s at 539.9 eV in H₂O (as given in Huang, J. Chem. Theory Comput., 20, 7990, 2024). A shift uses no measured value. The valence edge of GaN is its bulk's, at the layer's middle in the clean stack, in each functional's own bands, and a crystal's includes spin–orbit coupling. Its distance from this cell's last filled level is our DFT code's, with r²SCAN's for PBEsol. A measurement from the Fermi level is higher by that level's height over the edge. An IAO charge is an atom's charge in our DFT code's intrinsic atomic orbitals, in HSE06, without the hole. Atoms keep their numbers in the clean stack. A depth counts from the plane that divides two layers, which an interface's own atoms can lie on either side of. Interface 1 is the Ga face, (0001), of GaN under HfO₂. Interface 2 is the N face, (000-1), of GaN under HfO₂. Added atoms follow the last. A change is an atom's binding energy with the defect, less its own in the clean stack. Places in Å count from the defect's centre, with z across the layers. A size check is what a cell of twice the area, relaxed again, would add to a line's initial-state part, going by the potential at that atom in our DFT code's HSE06. The values don't include it.", "mean_lines_of_the_clean_stack": [{"line": "Ga 2p", "layer": "GaN", "inner_atoms": 45, "of_which_a_hole_counts_in_the_mean": 1, "shift_eV": "the zero", "Ga 2p binding energy from the valence edge of GaN, less that of gaseous GaCl₃ from the vacuum, eV": {"HSE06": -11.13, "r²SCAN": -10.54, "PBEsol": -10.23}, "standard_deviation_of_their_initial_state_shifts_in_PBEsol_eV": 0.06, "slope_of_the_layer's_initial_state_shifts_along_z_in_PBEsol_eV_per_nm": 0.14, "part of the line that is screening by the other layers, in the continuum model, eV": 0.01}, {"line": "Hf 4f", "layer": "amorphous HfO₂", "inner_atoms": 14, "of_which_a_hole_counts_in_the_mean": 3, "shift_eV": "the zero", "Hf 4f binding energy from the valence edge of GaN, less that of gaseous HfF₄ from the vacuum, eV": {"HSE06": -10.71, "r²SCAN": -10.08, "PBEsol": -9.87}, "standard_deviation_of_their_initial_state_shifts_in_PBEsol_eV": 0.31, "slope_of_the_layer's_initial_state_shifts_along_z_in_PBEsol_eV_per_nm": -0.26, "part of the line that is screening by the other layers, in the continuum model, eV": -0.02}, {"line": "O 1s", "layer": "amorphous HfO₂", "inner_atoms": 37, "of_which_a_hole_counts_in_the_mean": 3, "shift_eV": "the zero", "O 1s binding energy from the valence edge of GaN, eV": {"HSE06": 528.29, "r²SCAN": 528.85, "PBEsol": 529.21}, "standard_deviation_of_their_initial_state_shifts_in_PBEsol_eV": 0.27, "slope_of_the_layer's_initial_state_shifts_along_z_in_PBEsol_eV_per_nm": -0.26, "part of the line that is screening by the other layers, in the continuum model, eV": -0.02}], "the_same_atoms_in_the_clean_stack": [{"atom": "Hf228", "place": "2.0 Å into the amorphous HfO₂ from interface 1", "bonds_angstrom": {"O193": 2.01, "O211": 2.035, "O161": 2.105, "O160": 2.129, "O232": 2.144, "O156": 2.177}, "iao_charge": 1.56, "Hf 4f shift, eV": {"HSE06": -0.07, "r²SCAN": -0.08, "PBEsol": -0.09}, "parts_of_PBEsol's_shift_eV": {"initial_state": -0.1, "final_state": 0.01}}, {"atom": "Ga146", "place": "1.0 Å into the GaN from interface 1", "bonds_angstrom": {"O161": 1.861, "N132": 1.921, "N131": 1.949, "N128": 1.956}, "iao_charge": 0.9, "Ga 2p shift, eV": {"HSE06": 0.1, "r²SCAN": 0.09, "PBEsol": 0.08}, "parts_of_PBEsol's_shift_eV": {"initial_state": -0.06, "final_state": 0.14}}, {"atom": "O161", "place": "0.9 Å into the amorphous HfO₂ from interface 1", "bonds_angstrom": {"Ga146": 1.861, "Hf245": 2.084, "Hf228": 2.105}, "bond_angles_degrees": [100, 121, 131], "iao_charge": -0.76, "O 1s shift, eV": {"HSE06": 0.12, "r²SCAN": 0.13, "PBEsol": 0.11}, "parts_of_PBEsol's_shift_eV": {"initial_state": 0.1, "final_state": 0.01}}], "with_the_defect": [{"charge": "+2", "net_spin_moment_mu_B": 0, "Fermi levels at which our DFT code's HSE06 has it lowest of the charges that stayed at the defect, in eV over the valence edge of GaN where that layer comes nearest, in a gap of 3.21 eV": [0.0, 3.21], "place": "2.5 Å into the amorphous HfO₂ from interface 1", "new_bonds_angstrom": {"O164–Hf228": 2.69, "Hf228–O247": 2.49}, "broken_bonds_angstrom": {"O240–Hf263": 3.1}, "atoms_with_a_hole": [{"atom": "Hf228", "which": "2.3 Å from the defect's centre", "place": "2.0 Å into the amorphous HfO₂ from interface 1", "bonds_angstrom": {"O193": 1.963, "O160": 2.026, "O161": 2.107, "O232": 2.165, "O156": 2.216, "O247": 2.49, "O164": 2.685}, "iao_charge": 1.59, "Hf 4f shift, eV": {"HSE06": 0.77, "r²SCAN": 0.72, "PBEsol": 0.67}, "parts_of_PBEsol's_shift_eV": {"initial_state": 0.7, "final_state": -0.03}, "change_eV": {"HSE06": 0.84, "r²SCAN": 0.8, "PBEsol": 0.75}, "parts_of_PBEsol's_change_eV": {"initial_state": 0.8, "final_state": -0.05}, "size_check_eV": -0.08}, {"atom": "Ga146", "which": "4.0 Å from the defect's centre", "place": "0.9 Å into the GaN from interface 1", "bonds_angstrom": {"N132": 1.921, "N128": 1.933, "N131": 1.953, "O161": 1.969}, "iao_charge": 0.9, "Ga 2p shift, eV": {"HSE06": 0.73, "r²SCAN": 0.69, "PBEsol": 0.65}, "parts_of_PBEsol's_shift_eV": {"initial_state": 0.52, "final_state": 0.13}, "change_eV": {"HSE06": 0.63, "r²SCAN": 0.6, "PBEsol": 0.57}, "parts_of_PBEsol's_change_eV": {"initial_state": 0.57, "final_state": 0.0}, "size_check_eV": 0.0}, {"atom": "O161", "which": "2.3 Å from the defect's centre", "place": "1.0 Å into the amorphous HfO₂ from interface 1", "bonds_angstrom": {"Ga146": 1.969, "Hf245": 2.049, "Hf228": 2.107}, "bond_angles_degrees": [112, 123, 124], "iao_charge": -0.74, "O 1s shift, eV": {"HSE06": 0.85, "r²SCAN": 0.83, "PBEsol": 0.75}, "parts_of_PBEsol's_shift_eV": {"initial_state": 0.83, "final_state": -0.08}, "change_eV": {"HSE06": 0.73, "r²SCAN": 0.69, "PBEsol": 0.64}, "parts_of_PBEsol's_change_eV": {"initial_state": 0.73, "final_state": -0.09}, "size_check_eV": -0.02}], "near_atoms_angstrom": {"O179": [-2.0, -0.23, 0.62], "O156": [0.12, -1.47, -1.52], "O161": [1.51, 0.86, -1.47], "Hf228": [2.05, -0.96, -0.56], "Hf245": [0.47, 2.35, -0.53], "O193": [1.32, -1.84, 1.04], "Hf222": [-1.5, -1.97, -0.43], "O239": [-0.03, -0.22, 2.59], "O157": [-1.24, 1.71, -1.54], "O246": [-0.28, 2.28, 1.38], "O232": [2.79, 0.36, 0.99], "Hf192": [-1.67, 1.06, 2.28], "Hf204": [-3.08, 0.93, -0.78], "O153": [-2.75, -0.87, -1.72], "Hf261": [1.97, -0.54, 2.78], "O218": [-0.72, -3.53, 0.84], "Ga141": [-0.19, -1.45, -3.45], "Ga146": [1.9, 0.87, -3.4]}, "PBEsol's initial-state changes of the near atoms' lines, with no hole, eV": {"O179 1s": 0.48, "O156 1s": 0.73, "O161 1s": 0.73, "Hf228 4f": 0.8, "Hf245 4f": 0.27, "O193 1s": 0.53, "Hf222 4f": 0.27, "O239 1s": 0.29, "O157 1s": 0.41, "O246 1s": 0.37, "O232 1s": 0.47, "Hf192 4f": 0.18, "Hf204 4f": 0.21, "O153 1s": 0.13, "Hf261 4f": 0.19, "O218 1s": 0.39, "Ga141 2p": 0.46}}, {"charge": "0", "net_spin_moment_mu_B": 0, "Fermi levels at which our DFT code's HSE06 has it lowest of the charges that stayed at the defect, in eV over the valence edge of GaN where that layer comes nearest, in a gap of 3.21 eV": "none", "place": "2.5 Å into the amorphous HfO₂ from interface 1", "new_bonds_angstrom": {"Ga146–Hf228": 2.96, "O173–Hf245": 2.29}, "broken_bonds_angstrom": {"Ga146–O161": 3.41, "O240–Hf263": 2.91}, "atoms_with_a_hole": [{"atom": "Hf228", "which": "1.9 Å from the defect's centre", "place": "1.9 Å into the amorphous HfO₂ from interface 1", "bonds_angstrom": {"O161": 1.904, "O193": 2.06, "O156": 2.138, "O232": 2.141, "O160": 2.232, "Ga146": 2.964}, "iao_charge": 1.49, "Hf 4f shift, eV": {"HSE06": -0.43, "r²SCAN": -0.38, "PBEsol": -0.31}, "parts_of_PBEsol's_shift_eV": {"initial_state": -0.14, "final_state": -0.17}, "change_eV": {"HSE06": -0.36, "r²SCAN": -0.3, "PBEsol": -0.23}, "parts_of_PBEsol's_change_eV": {"initial_state": -0.04, "final_state": -0.19}, "size_check_eV": -0.02}, {"atom": "Ga146", "which": "3.8 Å from the defect's centre", "place": "0.6 Å into the GaN from interface 1", "bonds_angstrom": {"N132": 2.05, "N131": 2.078, "N128": 2.083, "Hf228": 2.964}, "iao_charge": 0.25, "Ga 2p shift, eV": {"HSE06": -1.07, "r²SCAN": -1.06, "PBEsol": -0.99}, "parts_of_PBEsol's_shift_eV": {"initial_state": -0.7, "final_state": -0.29}, "change_eV": {"HSE06": -1.16, "r²SCAN": -1.15, "PBEsol": -1.07}, "parts_of_PBEsol's_change_eV": {"initial_state": -0.65, "final_state": -0.42}, "size_check_eV": -0.05}, {"atom": "O161", "which": "0.8 Å from the defect's centre", "place": "2.4 Å into the amorphous HfO₂ from interface 1", "bonds_angstrom": {"Hf228": 1.904, "Hf245": 1.937}, "bond_angles_degrees": [142], "iao_charge": -0.67, "O 1s shift, eV": {"HSE06": -0.9, "r²SCAN": -0.83, "PBEsol": -0.79}, "parts_of_PBEsol's_shift_eV": {"initial_state": -0.67, "final_state": -0.12}, "change_eV": {"HSE06": -1.02, "r²SCAN": -0.97, "PBEsol": -0.89}, "parts_of_PBEsol's_change_eV": {"initial_state": -0.77, "final_state": -0.12}, "size_check_eV": -0.05}], "near_atoms_angstrom": {"O161": [0.42, 0.71, -0.07], "Hf228": [1.64, -0.66, -0.57], "O156": [-0.02, -1.53, -1.59], "O179": [-2.11, -0.25, 0.68], "O193": [1.29, -1.86, 1.07], "Hf222": [-1.59, -1.96, -0.43], "Hf245": [0.09, 2.6, -0.28], "O239": [-0.05, -0.2, 2.64], "O157": [-1.39, 1.9, -1.58], "O232": [2.85, 0.25, 0.95], "O246": [-0.41, 2.46, 1.76], "Hf192": [-1.71, 1.07, 2.34], "Hf204": [-3.12, 0.95, -0.77], "O153": [-2.8, -0.84, -1.73], "Hf261": [1.97, -0.55, 2.74], "O218": [-0.75, -3.53, 0.82], "O259": [2.03, 3.09, 0.36], "Ga146": [1.96, 0.82, -3.12]}, "PBEsol's initial-state changes of the near atoms' lines, with no hole, eV": {"O161 1s": -0.77, "Hf228 4f": -0.04, "O156 1s": 0.33, "O179 1s": 0.11, "O193 1s": 0.11, "Hf222 4f": -0.02, "Hf245 4f": -0.33, "O239 1s": 0.05, "O157 1s": -0.02, "O232 1s": 0.07, "O246 1s": -0.07, "Hf192 4f": -0.04, "Hf204 4f": -0.03, "O153 1s": -0.03, "Hf261 4f": 0.04, "O218 1s": 0.15, "O259 1s": 0.15}}], "agreement_of_the_functionals_on_the_changes": {"margin": 0.1, "all methods": {"on_each_atom's_sign": {"agree": 6, "disagree": 0}, "on_each_pair's_order": {"agree": 14, "disagree": 0, "too_close_to_tell": 1}}, "r²SCAN against HSE06": {"on_each_atom's_sign": {"agree": 6, "disagree": 0}, "on_each_pair's_order": {"agree": 14, "disagree": 0, "too_close_to_tell": 1}, "mean_difference": 0.00167, "mean_absolute_difference_as_percent_of_the_mean_size": 4.9, "mean_absolute_difference_in_changes_between_atoms_as_percent_of_their_mean_size": 5.0}, "PBEsol against HSE06": {"on_each_atom's_sign": {"agree": 6, "disagree": 0}, "on_each_pair's_order": {"agree": 14, "disagree": 0, "too_close_to_tell": 1}, "mean_difference": 0.0183, "mean_absolute_difference_as_percent_of_the_mean_size": 12.4, "mean_absolute_difference_in_changes_between_atoms_as_percent_of_their_mean_size": 11.8}}, "median minutes for one hole on 32 CPUs, with each functional starting from the last one's orbitals": {"PBEsol": 9.5, "r²SCAN": 8.0, "HSE06": 65.4}, "run_times": ["single points of the ground state in VASP, in PBEsol, then r²SCAN, then HSE06, 3 runs (262 to 263 atoms): 7,346 to 7,825 s each on 32 vCPUs (AMD EPYC).", "single points with a core hole in VASP, in PBEsol, then r²SCAN, then HSE06, 16 runs (262 to 263 atoms): 3,615 to 7,459 s each on 32 vCPUs (AMD EPYC, Intel Xeon)."]}